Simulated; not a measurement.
{"film": "amorphous Al₂SiO₅", "guest": "Ti", "method": "Plane-wave PAW DFT in our DFT code, at Γ, in fixed periodic cells with one added atom of the guest. Many starts were proposed by a learned potential, and r²SCAN found every structure here, with a cutoff of 330 eV, coarse grids and a held total spin. Energies are single points at those structures, with a free spin and the program's search for lower electronic states, in r²SCAN, r²SCAN+rVV10 and PBEsol at 570 eV, and in HSE06 and DD-PBE0 at 510 eV. (The cutoffs are smooth, and the program's warnings quote their upper ends, 10% higher.) Another method may prefer another site, spin or path than r²SCAN's. DD-PBE0 is PBE0 with 1/ε∞ of exact exchange, here 0.39. A full shell with a wide gap was tested for a magnetic state only in r²SCAN. There is no spin–orbit coupling, and no thermal or zero-point term. A cell's highest filled and lowest empty Kohn–Sham levels are given where they lie at the guest, shifted for its images, which can put them outside the gap.", "cells": "The film is modelled by 6 periodic cells, with no surface, which were chosen from 8 for a low energy, a wide gap and few dangling bonds. First the learned potential PET-MAD-S 1.6 quenched them from the melt at a median rate of about 70 K/ps, with springs to keep hot anions from pairing. r²SCAN, in an earlier build of our DFT code, then aged each by keeping whichever of over 100 local disturbances lowered it, and r²SCAN+rVV10 relaxed it to zero stress. This record uses 2 of them.", "check_against_measurements": "We found no measured energy of solution or charge level to check these against. Ten ions' bonds in silica, two silicate glasses and As₂Se₃ were a mean of 3.7% from those in X-ray absorption, and mostly too long, which missed our mark of 3%. The measured ions have compensating charges nearby, which these lack, and six are in a glass of another composition.", "known_errors": "Cells scatter by a median 0.14 eV, and in 10 trials another seed's first search moved the stablest energy by a mean of 0.15 eV (each about 6% of a typical one), and at worst by 0.65 eV. In cells four times as large, 9 energies at charge +1 moved by a mean of 0.02 eV (about 1%), 16 at +2 by 0.10 eV (2%), and 10 at higher charges by 0.25 eV (5%), and at worst by 0.53 eV. About a tenth of charged sites have a potential that is centred away from the guest, and can be further off. VASP's r²SCAN, at the same structures, differed from 21 energies of solution by a mean of 0.04 eV (1.5%). A search twice as hard found a site over 0.1 eV lower for 16 of 81 charges, and ended that much higher for 3. Real films have rarer and deeper sites, and other defects, than a few small cells do, and their density may differ.", "film_alone": {"atoms_in_a_cell": {"Al": 28, "O": 70, "Si": 14}, "density_g_per_cm3": 2.85, "r²SCAN_permittivity_at_Γ_as_a_median_of_three_cells": {"static": 6.53, "optical": 2.55}, "gap_at_Γ_eV": {"r²SCAN": 4.64, "r²SCAN+rVV10": 4.55, "PBEsol": 3.92, "HSE06": 5.75, "DD-PBE0": 7.94}}, "definitions": "An energy of solution is that of moving one atom from its own crystal (hcp Ti, relaxed in each semilocal method on a dense mesh), or from the vacuum, to the lowest site found in a cell. Any electrons go to or from the middle of that method's gap. A real contact sets another Fermi level, and each eV higher adds the charge × 1 eV, so a negative energy needn't mean that the metal dissolves. A charge is the whole cell's, and needn't be the guest's oxidation state. Its images are corrected by Kumagai and Oba's scheme. Charges from 0 to +3 were tried. A learned potential relaxed over 100 starts in a cell, in its voids and its bonds, and at each charge r²SCAN relaxed the lowest few and some others. In cell 1 r²SCAN also started from low sites found there for Mn and Mo. In cell 2 r²SCAN also started from low sites found there for Ni, Ir and Ga. The guest replaces no atom, so a slow reaction with the film could end lower. A charge has values only if r²SCAN leaves no loose electron, hole or spin in the film in at least half of the cells, though the film's own bonds may take up or give a pair of electrons. A level under 0 or over the gap lies in a band. Two of the film's atoms count as bonded up to 0.33 Å over their covalent radii's sum, unless both are Si, Ge, B or P and they share two or more N, O or C neighbours. A bond is listed as broken or made only if their distance also changes by over 0.5 Å, and a metal's contacts with metals, Si or Ge aren't listed.", "stablest_charge_at_mid-gap": {"r²SCAN": "+2", "r²SCAN+rVV10": "+2", "PBEsol": "+3", "HSE06": "+3", "DD-PBE0": "+3"}, "its_mean_energy_of_solution_eV": {"from_its_crystal": {"r²SCAN": -1.0, "r²SCAN+rVV10": -1.2, "PBEsol": -0.6}, "from_the_free_atom": {"r²SCAN": -5.64, "r²SCAN+rVV10": -6.08, "PBEsol": -6.43, "HSE06": -6.01, "DD-PBE0": -6.48}}, "references'_moments_μB": {"the_free_atom": {"r²SCAN": 4.0, "r²SCAN+rVV10": 4.0, "PBEsol": 4.0, "HSE06": 2.0, "DD-PBE0": 2.0}}, "mean_charge_levels_over_the_valence_edge_eV": {"r²SCAN": {"+3/+2": 2.09, "+2/0": 2.97}, "r²SCAN+rVV10": {"+3/+2": 2.09, "+2/0": 2.95}, "PBEsol": {"+3/+2": 2.07, "+2/0": 2.68}, "HSE06": {"+3/+2": 2.88, "+2/0": 3.87}, "DD-PBE0": {"+3/+2": 3.99, "+2/0": 5.23}}, "methods_agree_on": {"the_stablest_charge": false, "the_sign_from_its_crystal": true, "the_sign_from_the_free_atom": true}, "by_charge": {"0": {"mean_from_its_crystal_eV": {"r²SCAN": 0.29, "r²SCAN+rVV10": 0.14, "PBEsol": 0.94}, "mean_from_the_free_atom_eV": {"r²SCAN": -4.35, "r²SCAN+rVV10": -4.73, "PBEsol": -4.89, "HSE06": -4.01, "DD-PBE0": -3.94}, "r²SCAN_lowest_sites": {"cell 1": {"from_its_crystal_eV": -0.1, "film's_bonds_changed": {"broken": {"Al–O": 13, "Si–O": 1}, "made": {"Al–O": 11}}, "neighbours_Å": "O 2.16, O 2.27, O 2.29, O 2.31, O 2.31", "guest's_Bader_charge_e": 1.63, "cell's_moment_μB": 2.0, "guest's_Hirshfeld_moment_μB": 1.76, "highest_filled_level": {"over_the_film's_valence_edge_eV": 2.42, "share_on_the_guest": 0.85}, "lowest_empty_level": {"over_the_film's_valence_edge_eV": 3.92, "share_on_the_guest": 0.82}, "atoms_within_3.6_Å_of_the_guest_xyz": "O -1.76 0.15 1.24; O 0.71 -1.72 -1.30; O 0.72 -0.75 2.04; O -1.41 -0.44 -1.77; O -0.20 2.27 -0.39; Si -0.27 -1.30 -2.57; O 2.67 0.72 -0.98; Al -2.54 -1.51 1.23; Si 1.66 0.44 2.79; O 2.76 0.62 1.67; Si -1.42 2.83 -1.39; O -1.20 -2.48 2.11; Si 3.20 1.43 0.36; O 0.71 1.65 3.05; Si -2.50 1.33 2.16; Si 1.15 3.36 -0.40; Si -0.01 -1.80 3.09"}, "cell 2": {"from_its_crystal_eV": 0.69, "film's_bonds_changed": {"broken": {"Al–O": 4, "Si–O": 1}, "made": {"Al–O": 5}}, "neighbours_Å": "O 1.95, O 2.10, O 2.25, O 2.29, O 2.33, O 2.44, Al 2.65", "guest's_Bader_charge_e": 1.57, "cell's_moment_μB": 2.0, "guest's_Hirshfeld_moment_μB": 1.51, "highest_filled_level": {"over_the_film's_valence_edge_eV": 3.27, "share_on_the_guest": 0.82}, "lowest_empty_level": {"over_the_film's_valence_edge_eV": 4.57, "share_on_the_guest": 0.35}, "atoms_within_3.6_Å_of_the_guest_xyz": "O -1.19 1.55 -0.06; O -1.92 -0.87 -0.02; O 0.79 1.48 1.51; O 0.32 -1.19 -1.93; O 0.20 -2.30 0.33; O 2.13 -0.57 1.03; Al 0.66 -1.69 1.92; Si 0.17 -2.66 -1.25; Al -2.89 0.66 0.20; Al -0.76 2.32 1.83; Si 2.17 0.81 1.99; Si 0.91 -0.21 -3.10; O -0.15 1.01 -3.11; O 2.30 0.19 -2.43; O 0.91 3.15 -0.76; O -1.96 1.25 2.58; Al -0.84 3.29 -0.81; Al -2.51 -2.43 -0.43"}}}, "+1": {"mean_from_its_crystal_eV": {"r²SCAN": 0.2, "r²SCAN+rVV10": -0.03, "PBEsol": 0.26}, "mean_from_the_free_atom_eV": {"r²SCAN": -4.44, "r²SCAN+rVV10": -4.91, "PBEsol": -5.56, "HSE06": -4.27, "DD-PBE0": -4.13}, "r²SCAN_lowest_sites": {"cell 1": {"from_its_crystal_eV": 0.33, "charge_correction_in_that_eV": 0.47, "film's_bonds_changed": {"broken": {"Al–O": 9, "Si–O": 1}, "made": {"Al–O": 9}}, "neighbours_Å": "O 2.04, O 2.06, O 2.12, O 2.19, O 2.30, O 2.41", "guest's_Bader_charge_e": 2.1, "cell's_moment_μB": 1.0, "guest's_Hirshfeld_moment_μB": 0.93, "highest_filled_level": {"over_the_film's_valence_edge_eV": 0.49, "share_on_the_guest": 0.85}, "lowest_empty_level": {"over_the_film's_valence_edge_eV": 1.75, "share_on_the_guest": 0.84}, "atoms_within_3.6_Å_of_the_guest_xyz": "O 1.10 -1.13 1.29; O 0.58 1.91 -0.50; O -0.97 1.44 1.21; O -0.70 0.27 -2.05; O 1.75 -0.94 -1.15; O -1.58 -1.81 0.22; Si 2.06 2.12 -1.19; Si 1.18 -2.17 -2.01; Al -0.41 2.15 -2.35; Al -0.81 3.12 0.45; O 0.12 -3.03 -1.22; Si 2.52 -1.99 0.97; O -1.63 2.71 -1.16; Si -0.96 -3.28 -0.08; Si -2.08 1.22 2.45; O -3.13 0.25 1.54; O 3.22 1.27 -0.61; Al -2.76 -1.54 1.57; O -1.30 -1.71 2.84; Si -1.03 -0.72 -3.33; Al 1.38 -1.12 3.13"}, "cell 2": {"from_its_crystal_eV": 0.08, "charge_correction_in_that_eV": 0.43, "film's_bonds_changed": {"broken": {"Al–O": 4, "Si–O": 1}, "made": {"Al–O": 4}}, "neighbours_Å": "O 1.82, O 2.04, O 2.13, O 2.18, O 2.42, O 2.45", "guest's_Bader_charge_e": 1.96, "cell's_moment_μB": 1.0, "guest's_Hirshfeld_moment_μB": 0.83, "highest_filled_level": {"over_the_film's_valence_edge_eV": 1.0, "share_on_the_guest": 0.73}, "lowest_empty_level": {"over_the_film's_valence_edge_eV": 2.74, "share_on_the_guest": 0.8}, "atoms_within_3.6_Å_of_the_guest_xyz": "O -1.15 1.40 -0.19; O -1.81 -0.92 0.21; O 0.39 -1.19 -1.72; O 0.75 1.35 1.55; O 0.22 -2.37 0.47; O 2.08 -0.65 1.13; Al 0.74 -1.82 2.05; Si 0.24 -2.71 -1.11; Al -2.87 0.60 0.31; Si 2.17 0.73 2.08; Si 0.96 -0.24 -2.98; O -0.12 0.94 -3.00; Al -0.67 2.34 2.05; O 0.99 3.02 -0.69; O 2.34 0.17 -2.28; Al -0.75 3.25 -0.76; Al -2.42 -2.49 -0.25; O -1.89 1.21 2.67"}}}, "+2": {"mean_from_its_crystal_eV": {"r²SCAN": -1.0, "r²SCAN+rVV10": -1.2, "PBEsol": -0.5}, "mean_from_the_free_atom_eV": {"r²SCAN": -5.64, "r²SCAN+rVV10": -6.08, "PBEsol": -6.32, "HSE06": -6.01, "DD-PBE0": -6.46}, "r²SCAN_lowest_sites": {"cell 1": {"from_its_crystal_eV": -0.95, "charge_correction_in_that_eV": 0.92, "film's_bonds_changed": {"broken": {"Al–O": 2}, "made": {"Al–O": 2, "Si–O": 1}}, "neighbours_Å": "O 2.03, O 2.10, O 2.29, O 2.35, O 2.56", "guest's_Bader_charge_e": 1.58, "cell's_moment_μB": 2.0, "guest's_Hirshfeld_moment_μB": 1.71, "highest_filled_level": {"over_the_film's_valence_edge_eV": 2.08, "share_on_the_guest": 0.81}, "lowest_empty_level": {"over_the_film's_valence_edge_eV": 3.48, "share_on_the_guest": 0.84}, "atoms_within_3.6_Å_of_the_guest_xyz": "O 1.82 -0.23 0.89; O -0.43 1.75 1.07; O 0.10 1.82 -1.38; O 0.62 -2.11 -0.82; O 0.20 -1.79 1.83; Al 1.87 -2.21 0.75; Al 0.42 2.97 -0.01; O -3.13 -0.08 -0.40; O -2.33 -0.85 1.99; Si -1.39 -2.20 1.84; Si -0.55 1.45 -2.83; Si -0.41 1.80 2.74; Al 1.56 -0.57 2.89; O -1.88 0.49 -2.71; Al -1.08 -2.99 -1.07; O 2.21 2.55 0.30; Al 2.99 1.13 1.17; O 0.33 0.56 3.35; O 0.37 0.17 -3.43; O -1.77 -2.94 0.48; O -1.99 -1.94 -2.20"}, "cell 2": {"from_its_crystal_eV": -1.05, "charge_correction_in_that_eV": 1.08, "film's_bonds_changed": {"broken": {"Al–O": 4, "Si–O": 1}, "made": {"Al–O": 2, "Si–O": 1}}, "neighbours_Å": "O 2.10, O 2.18, O 2.21, O 2.22, O 2.30, O 2.49", "guest's_Bader_charge_e": 1.6, "cell's_moment_μB": 2.0, "guest's_Hirshfeld_moment_μB": 1.69, "highest_filled_level": {"over_the_film's_valence_edge_eV": 2.06, "share_on_the_guest": 0.84}, "atoms_within_3.6_Å_of_the_guest_xyz": "O -0.32 2.07 -0.18; O -0.59 -1.18 -1.74; O -0.75 0.89 1.87; O 1.27 -1.81 0.22; O 1.49 0.18 -1.73; O -1.78 -1.66 0.53; Si -2.05 -1.63 -1.08; Si -0.67 2.46 1.38; Si 0.72 -0.90 -2.67; Al 2.77 -1.08 0.78; O -0.15 -1.32 3.07; Si -1.10 -0.05 3.18; O 3.33 0.44 0.11; Si 0.78 -3.35 0.11; O -3.02 -0.52 -1.61; Al -0.68 3.14 -1.52"}}}, "+3": {"mean_from_its_crystal_eV": {"r²SCAN": -0.78, "r²SCAN+rVV10": -1.02, "PBEsol": -0.6}, "mean_from_the_free_atom_eV": {"r²SCAN": -5.42, "r²SCAN+rVV10": -5.9, "PBEsol": -6.43, "HSE06": -6.01, "DD-PBE0": -6.48}, "r²SCAN_lowest_sites": {"cell 1": {"from_its_crystal_eV": -1.26, "charge_correction_in_that_eV": 1.69, "film's_bonds_changed": {"broken": {"Al–O": 4, "Si–O": 1}, "made": {"Al–O": 6, "Si–O": 1}}, "neighbours_Å": "O 1.88, O 1.94, O 2.09, O 2.11, O 2.63", "guest's_Bader_charge_e": 2.01, "cell's_moment_μB": 1.0, "guest's_Hirshfeld_moment_μB": 0.91, "highest_filled_level": {"over_the_film's_valence_edge_eV": 0.56, "share_on_the_guest": 0.82}, "lowest_empty_level": {"over_the_film's_valence_edge_eV": 2.06, "share_on_the_guest": 0.82}, "atoms_within_3.6_Å_of_the_guest_xyz": "O 0.52 -0.74 1.65; O 0.77 -0.94 -1.51; O -1.09 1.56 -0.87; O 0.81 1.73 0.91; O -0.67 -2.54 0.05; Al 1.73 0.68 2.14; O -1.93 1.50 1.65; Al -1.14 2.68 0.62; Al 0.38 -2.71 -1.35; Al 0.31 -2.72 1.68; O -1.47 -0.15 -2.86; Si -2.12 1.19 -2.11; O 3.16 0.04 1.09; Al 0.16 -0.75 -3.26; O 2.42 -2.51 0.58"}, "cell 2": {"from_its_crystal_eV": -0.29, "charge_correction_in_that_eV": 2.23, "film's_bonds_changed": {"broken": {"Al–O": 2, "Si–O": 1}, "made": {"Si–O": 1}}, "neighbours_Å": "O 1.94, O 2.06, O 2.09, O 2.15, O 2.22", "guest's_Bader_charge_e": 2.07, "cell's_moment_μB": 1.0, "guest's_Hirshfeld_moment_μB": 0.93, "highest_filled_level": {"over_the_film's_valence_edge_eV": 0.14, "share_on_the_guest": 0.86}, "lowest_empty_level": {"over_the_film's_valence_edge_eV": 1.83, "share_on_the_guest": 0.79}, "atoms_within_3.6_Å_of_the_guest_xyz": "O 0.95 -0.40 -1.63; O -1.84 0.53 0.78; O 1.52 -0.58 1.32; O -0.27 -2.04 0.59; O -0.08 2.19 0.36; Si 1.21 -2.23 1.28; Al -1.79 2.33 0.75; O -2.58 -0.22 -1.81; Al 1.34 3.06 0.92; Al -3.10 -0.37 1.58; Al 0.36 -0.85 -3.38; Al 2.40 0.32 2.55; Al 2.67 -0.07 -2.32; O 1.66 1.97 2.44"}}}}, "doubts": ["The cells are too small for a higher charge, which may be stabler.", "Some of these results are doubtful; see the notes after them."], "notes_on_the_results": {"doubts": ["At charge 0 in cell 2, the state in PBEsol has a moment of about 0 μB, but the structure was found with 2.", "At charge 0, the cells' sites rank quite differently in PBEsol than in r²SCAN, so the mean there is probably too high, and its levels unsure."]}, "run_times": ["the guest's starting places, by geometry alone, 2 runs: 6 to 10 s each on 4 vCPUs (AMD EPYC 9755).", "relaxations with a learned potential, and not DFT, 16 runs (113 atoms): 6 to 24 s each on one shared H100.", "relaxations at each charge, in r²SCAN at the searches' cutoff, in our DFT code, 2 runs (113 atoms): 168 to 179 s each on one H100.", "relaxations at each charge, in r²SCAN at the searches' cutoff, in our DFT code, 10 runs (113 atoms): 521 to 1,475 s each on 4 vCPUs (AMD EPYC 9755).", "relaxations of the film with the guest taken out, in r²SCAN at the searches' cutoff, in our DFT code, 5 runs (112 atoms): 156 to 670 s each on 4 vCPUs (AMD EPYC 9755).", "single points in r²SCAN, with the search for lower states, in our DFT code, 5 runs (112 atoms): 44 to 216 s each on 8 vCPUs (AMD EPYC 9755).", "single points in r²SCAN, then r²SCAN+rVV10, then PBEsol, with the search for lower states, in our DFT code, 10 runs (112 to 113 atoms): 40 to 471 s each on 8 vCPUs (AMD EPYC, AMD EPYC 9755).", "single points in HSE06, then DD-PBE0, with the search for lower states, in our DFT code, 2 runs (112 atoms): 13 to 15 s each on one H200.", "single points in HSE06, then DD-PBE0, with the search for lower states, in our DFT code, 8 runs (113 atoms): 25 to 65 s each on one H100.", "the free atom in r²SCAN, in our DFT code (1 atoms): 245 s on 8 vCPUs (AMD EPYC).", "the free atom in r²SCAN+rVV10, in our DFT code (1 atoms): 95 s on 8 vCPUs (AMD EPYC).", "the free atom in PBEsol, in our DFT code (1 atoms): 60 s on 8 vCPUs (AMD EPYC).", "the free atom in HSE06, in our DFT code (1 atoms): 80 s on 8 vCPUs (AMD EPYC).", "the free atom in DD-PBE0, in our DFT code (1 atoms): 183 s on 8 vCPUs (AMD EPYC 9755).", "the guest's own crystal, relaxed in r²SCAN, in our DFT code (2 atoms): 14 s on 8 vCPUs (AMD EPYC).", "the guest's own crystal, relaxed in r²SCAN+rVV10, in our DFT code (2 atoms): 18 s on 8 vCPUs (AMD EPYC).", "the guest's own crystal, relaxed in PBEsol, in our DFT code (2 atoms): 10 s on 8 vCPUs (AMD EPYC)."]}